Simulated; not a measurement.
{"formula": "RbScIn2Br6", "space_group": "R-3", "property": "effective masses", "method": {"name": "r²SCAN+rVV10 without spin–orbit coupling or phonons, as the bare bands' conductivity masses, averaged over each edge's carriers at 300 K", "program": "The DFT code and BoltzTraP2 26.3.1"}, "notes": ["A carrier's mass is the harmonic mean over directions.", "The distance to the next band is the least at one k-point, among the states within 0.1 eV of the edge.", "Spin–orbit coupling on its heavy atoms can change the masses markedly.", "Coordinates of k are in the reciprocal axes of the conventional cell.", "The remaining notes are on the crystal's structure and ground state.", "The gap of a halide in r²SCAN+rVV10 is typically 25 to 35% too narrow, by our tests."], "caution": "Some of these results are doubtful; see the notes after them.", "values": {"electron_mass_mₑ": 3.7, "electron_masses_by_direction_mₑ": {"in the ab plane": 4.4, "along c": 2.8}, "electron_density_of_states_mass_mₑ": 6.7, "effective_density_of_conduction_states_at_300_K_per_cm3": 4.4e+20, "conduction_bottom_at": "Γ", "distance_to_the_next_conduction_band_eV": 0.0, "hole_mass_mₑ": 3.0, "hole_masses_by_direction_mₑ": {"in the ab plane": 2.2, "along c": 11}, "hole_density_of_states_mass_mₑ": 3.4, "effective_density_of_valence_states_at_300_K_per_cm3": 1.5e+20, "valence_top_at": "zone-boundary point k = (0, 0, 1.5)", "distance_to_the_next_valence_band_eV": 0.14}, "structure": {"cell": {"a": 8.526, "c": 16.943}, "sites": [["Rb", "3a", 0, 0, 0], ["Sc", "3b", 0, 0, 0.5], ["In", "6c", 0, 0, 0.2707], ["Br", "18f", 0.0307, 0.2646, 0.5917]], "relaxed_in": "r²SCAN+rVV10", "starting_structure": "a calculated one from the Alexandria database"}, "ground_state": {"method": "r²SCAN+rVV10", "program": "dft", "energy_above_hull_meV_per_atom": 43, "magnetic_order": "none"}, "notes_on_the_results": {"notes": ["Two bands meet at the conduction bottom, to within 5 meV.", "The remaining notes are on the crystal's structure and ground state.", "The crystal's relaxation began in space group R3 with 10 atoms in the primitive cell, and ended within 0.03 Å of the higher symmetry of space group R-3."], "on_the_method": {"known_error": "We have no test on bands as narrow as its electrons' and holes', whose masses depend strongly on the functional, and whose real carriers often hop as small polarons."}}, "run_times": {"this_property": ["r²SCAN+rVV10 single point with band energies (10 atoms, 3×3×3 k-mesh, bands at 30 k-points): 20 s on 4 vCPUs (Intel Xeon).", "r²SCAN+rVV10 single point with band energies, 4 runs (10 atoms, 3×3×3 k-mesh): from 11 s (bands at 136 k-points) to 40 s (bands at 320 k-points) on 16 vCPUs (Intel Xeon), summing to 97 s.", "BoltzTraP2, band interpolation and Boltzmann transport (10 atoms, 5 bands, 358 irreducible k-points): 6 s on 4 vCPUs (AMD EPYC).", "Together these used 28 vCPU-minutes."]}}